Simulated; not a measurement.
{"formula": "Cr2NiIr", "space_group": "P4/mmm", "property": "optical response and colour of a metal", "method": {"name": "r²SCAN", "program": "dft", "known_error": "In our tests on 21 metals, its reflectance near 633 nm missed the measured one by 4 percentage points in the median, but by 19 to 28 in copper, TiN and AuAl₂, and in an earlier test by 38 in VN."}, "notes": ["The spectrum is that of independent particles, without local fields or spin–orbit coupling. The free electrons' damping isn't calculated, but taken as 0.1 eV. The transitions between bands are smeared by 0.1 eV, and their lifetimes, which would smooth peaks and dips, are left out.", "A reflectance is a flat surface's at normal incidence, and the colour is that of its mirror reflection in daylight. They and ε are means over polarisations. The film is free-standing and has that mean ε, and the sunlight is AM1.5G. The sphere is far smaller than the wavelength, and a value for a range is a mean over photon energy. The dip is the lowest clear local minimum from 390 to 750 nm, and its place is only rough.", "These are the figures of the magnetic order that is given, and can change much with that order. The plasma energy and colour can be far off if the moments are false.", "The lowest plasmon is taken as the first energy at which ε₁ rises through zero with an ε₂ under 2, or under 5 if that zero is sharp. The strongest peak of energy loss can lie far higher. Over 8 eV ε₁ often grazes zero, so the plasmon can be many eV wide, and another zero could have counted. Its energy hasn't been tested against measurement.", "The remaining notes are on the crystal's structure and ground state.", "r²SCAN can give a metal moments that are too large, or that the real one lacks, and can choose the wrong order.", "r²SCAN's large moments on Cr made several metals' volumes over 5% too large in our tests."], "structure": {"cell": {"a": 3.684, "c": 3.705}, "sites": [["Cr", "2e", 0, 0.5, 0.5], ["Ni", "1a", 0, 0, 0], ["Ir", "1c", 0.5, 0.5, 0]], "relaxed_in": "r²SCAN", "starting_structure": "a calculated one from the Alexandria database"}, "values": {"unscreened_plasma_energy_of_free_electrons_eV": 5.24, "least_unscreened_plasma_energy_over_polarisations_eV": 4.99, "polarisation_of_plasmon_and_onset": "along c", "lowest_plasmon_eV": 11.89, "interband_onset_eV": null, "reflectance_percent": {"450 nm": 65, "550 nm": 66, "633 nm": 57, "650 nm": 56}, "permittivity_at_633_nm": {"ε1": 16, "ε2": 33}, "dip_in_reflectance": {"wavelength_nm": 700, "reflectance_percent": 55}, "interband_ε2": {"0.5 eV": 60, "0.75 eV": 42, "1 eV": 38, "1.25 eV": 38, "1.5 eV": 36, "2 eV": 34, "3 eV": 28, "5 eV": 7.2}, "colour_CIELAB": {"L*": 84, "a*": -5, "b*": -1, "C*": 6}, "sunlight_absorbed_by_an_opaque_piece_percent": 36, "daylight_through_a_10_nm_film_percent": 9, "width_of_hyperbolic_range_eV": 0.0, "absorption_of_a_small_sphere_in_water_um2_per_um3": {"400 to 700 nm": 7.2, "700 to 1350 nm": 3.9}, "mean_interband_ε2_from_800_to_2500_nm": 41}, "ground_state": {"method": "r²SCAN", "program": "dft", "energy_above_hull_meV_per_atom": 0, "magnetic_order": "antiferromagnetic"}, "notes_on_the_results": {"notes": ["The free electrons' plasma energy is 5.24 eV (5.0 across c and 5.7 along c). The plasmon is given for light polarised along c, where the crystal conducts best. That polarisation's ε₁ first rises through zero at 1.54 eV, but with an ε₂ of 23 that is too damped to count as a plasmon. The lowest zero that is sharp, or has little loss, is the plasmon at 11.89 eV.", "Up to 8 eV, the mean ε₂ of the transitions between bands has a local peak of 50 at 2.3 eV. For light polarised along c, the ε₂ of the transitions between bands is already over 1 at 0.3 eV, the lowest energy that is looked at, so no onset is given. A clear window, in which it stays under 1 just above the plasmon, is looked for only where the plasmon lies under 5 eV.", "At 633 nm, depending on the polarisation, it reflects 58% across c and 56% along c, a contrast of 3 points by the unrounded values.", "Between 0.5 and 5 eV, a small sphere of it in water absorbs with its most prominent peak at 1.64 eV, where its cross-section for each volume is 5.8 μm² per μm³ and ε is 5.6 + 21i for the polarisation that absorbs most. By 5 eV that cross-section has risen further, to 61. The sphere's plasmon needs ε₁ near −3.5 and a small ε₂.", "From 0.85 eV to 1.53 eV, ε₁ is negative for one polarisation and positive for another. But to count as hyperbolic it has to be larger in size than ε₂ in both, and no such range is 0.05 eV wide. Within that stretch it comes nearest at 1.11 eV, where ε is 11 + 37i across c and −11 + 36i along c."]}, "run_times": {"this_property": ["r²SCAN single point with independent-particle optics (4 atoms, 4,056 k-points, 2,028-point k-mesh for the optics, 70 bands, k·p interpolation between the k-points, spin-polarised): 89 s on 16 vCPUs (Intel Xeon)."]}}